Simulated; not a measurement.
{"formula": "La6IrTe5", "space_group": "C2/m", "property": "magnetic moments under pressure", "method": {"name": "r²SCAN+rVV10, from cells of slightly less and more volume with the shape and atoms relaxed, at 0 K", "program": "dft", "known_error": "In our tests of r²SCAN on three strongly magnetic metals, the net moment's fall with pressure was within 12% of the measured one in two of them, but three times too small in YFe₂, and in 29 crystals whose d ln m/d ln V was 1 or more, another meta-GGA found no magnetic order in half, and typically differed by a factor of two in the rest."}, "notes": ["The values leave out spin–orbit coupling."], "caution": "Some of these results are doubtful; see the notes after them.", "values": {"log_moment_slope_with_log_volume": null, "hydrostatic_bulk_modulus_GPa": 51.9}, "structure": {"cell": {"a": 7.913, "b": 13.603, "c": 7.85, "beta": 109.42}, "sites": [["La", "4i", 0.2224, 0, 0.7644], ["La", "8j", 0.2257, 0.1509, 0.227], ["Ir", "2a", 0, 0, 0], ["Te", "2d", 0, 0.5, 0.5], ["Te", "4g", 0, 0.3355, 0], ["Te", "4h", 0, 0.1795, 0.5]], "relaxed_in": "r²SCAN+rVV10", "starting_structure": "a guess, made by putting other elements into another crystal's structure, and relaxing or resizing it with learned potentials"}, "ground_state": {"method": "r²SCAN+rVV10", "program": "dft", "energy_above_hull_meV_per_atom": 0, "magnetic_order": "ferromagnetic", "kind_of_order_is_decided_in_this_method": false}, "notes_on_the_results": {"notes": ["With 2% less and more volume (steps of 0.02 in ln V), and the shape and atoms relaxed, in the same magnetic order, the pressure changes by +1.09 and −0.99 GPa, which is a bulk modulus of 51.9 GPa. Each 1% of volume changes a by 0.31%, b by 0.36% and c by 0.33%, and the angles too.", "The integral of the spin density's size, which is 0.14 μB per atom, changes by −4.71% when squeezed and by +2.29% when stretched. Those make no single slope, as where the spin state changes. The squeezed side alone gives a d ln m/d ln V of 2.36 and the stretched side 1.14, and neither counts as a result.", "The remaining notes are on the crystal's structure and ground state.", "The magnetic order is undecided, since the lowest states are too close to rank with confidence. DFT often gives a metal weak moments that the real one lacks, so this one's may not be real."]}, "run_times": {"this_property": ["r²SCAN+rVV10 relaxation in a fixed cell, 7 runs (12 atoms, 294 k-points, spin-polarised): from 3.3 min (3 steps) to 5.7 min (5 steps) on 16 vCPUs (Intel Xeon), summing to 30 min."]}}